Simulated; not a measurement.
{"formula": "Rb5SrNbAs4", "space_group": "Cc", "property": "relaxed structure and formation energy", "method": {"name": "r²SCAN+rVV10", "program": "dft"}, "notes": ["A learned potential took the relaxation's first steps, and DFT finished it. No distortion of lower symmetry was looked for, except any that an order of spins or orbitals brings, so the crystal may be unstable against one.", "The hull is built from a list of measured and predicted phases of these elements, in the same method. Most of those were relaxed by a learned potential and then loosely by DFT, which in a few left the potential's cell as it was.", "In our tests the cohesive energies of 22 transition metals missed by 0.4 eV per atom on average, and a compound carries its elements' errors in proportion.", "A label such as Rb1 counts that element's sites, in the structure's order.", "Our list of phases has no other structure of this formula, so none was compared.", "The gap in r²SCAN+rVV10 is typically 20 to 30% too narrow, by our tests."], "structure": {"cell": {"a": 10.579, "b": 18.542, "c": 8.009, "beta": 94.17}, "sites": [["Rb", "4a", 0, 0.0278, 0], ["Rb", "4a", 0.0073, 0.3624, 0.3102], ["Rb", "4a", 0.2313, 0.4284, 0.7587], ["Rb", "4a", 0.2939, 0.0678, 0.3417], ["Rb", "4a", 0.2962, 0.2652, 0.4976], ["Sr", "4a", 0.2035, 0.2355, 0.0051], ["Nb", "4a", 0.0037, 0.1711, 0.6037], ["As", "4a", 0.0216, 0.1738, 0.2949], ["As", "4a", 0.1937, 0.1091, 0.7378], ["As", "4a", 0.3013, 0.3899, 0.1676], ["As", "4a", 0.4973, 0.2024, 0.2119]], "relaxed_in": "r²SCAN+rVV10", "before_relaxation": {"source": "a guess, made by putting other elements into another crystal's structure, and relaxing or resizing it with learned potentials", "space_group": "Cc", "cell": {"a": 10.684, "b": 18.703, "c": 8.099, "beta": 94.06}, "sites": [["Rb", "4a", 0, 0.0307, 0], ["Rb", "4a", 0.0077, 0.3606, 0.3143], ["Rb", "4a", 0.2264, 0.4305, 0.7678], ["Rb", "4a", 0.2941, 0.0694, 0.3446], ["Rb", "4a", 0.299, 0.2661, 0.4968], ["Sr", "4a", 0.2028, 0.2348, 0.0012], ["Nb", "4a", 0.0047, 0.1704, 0.6007], ["As", "4a", 0.0225, 0.1737, 0.2949], ["As", "4a", 0.193, 0.1098, 0.7357], ["As", "4a", 0.3047, 0.3888, 0.167], ["As", "4a", 0.4996, 0.2048, 0.2108]]}}, "values": {"formation_energy_eV_per_atom": -0.76, "energy_above_hull_meV_per_atom": 0, "cohesive_energy_eV_per_atom": 3.04, "band_gap_eV": 1.1, "gap_is_direct": false, "least_direct_gap_eV": 1.18, "density_g_per_cm3": 3.85, "volume_Å3_per_atom": 35.61, "magnetic_order": "none", "dimensions_of_bonding": 3, "is_polar": true, "nearest_neighbours_Å": {"Nb–As": 2.49, "Sr–As": 3.17, "Rb–As": 3.37}, "neighbours": {"Rb1": "6 As at 3.39 to 4.10 Å, 6 Rb at 3.73 to 4.14 Å and 1 Nb at 3.78 Å", "Rb2": "4 As at 3.37 to 3.50 Å [RbAs₄, with angles of 72 to 146°]", "Rb3 and Rb4": "4 As at 3.38 to 3.60 Å [RbAs₄, with angles of 71 to 143°]", "Rb5": "6 As at 3.44 to 3.75 Å, 1 Nb at 3.70 Å and 3 Rb (2 at 3.77 and 1 at 3.87 Å)", "Sr": "5 As at 3.17 to 3.47 Å [distorted SrAs₅ square pyramid]", "Nb": "4 As (2 at 2.49, 1 at 2.50 and 1 at 2.51 Å) [NbAs₄ tetrahedron]", "As1": "1 Nb at 2.49 Å, 1 Sr at 3.32 Å and 7 Rb (6 at 3.44 to 3.64 and 1 at 4.10 Å)", "As2 and As3": "1 Nb at 2.49 to 2.51 Å, 1 Sr at 3.17 to 3.28 Å and 6 Rb at 3.37 to 3.70 Å", "As4": "1 Nb at 2.50 Å, 2 Sr at 3.29 and 3.47 Å and 5 Rb at 3.44 to 3.75 Å"}, "shortest_distances_of_other_pairs_Å": {"Sr–Nb": 3.65}, "lowest_mixture_of_other_formulas": [{"formula": "Rb9Nb2As6", "space_group": "Pc", "share_of_atoms": 0.618, "formation_energy_eV_per_atom": -0.623, "structure_is_by_analogy": true}, {"formula": "Rb7NbAs4", "space_group": "Pmn2_1", "share_of_atoms": 0.218, "formation_energy_eV_per_atom": -0.599, "structure_is_from": "the Materials Project"}, {"formula": "Sr5As4", "space_group": "Cmce", "share_of_atoms": 0.164, "formation_energy_eV_per_atom": -1.361, "structure_is_by_analogy": true}], "energy_above_that_mixture_meV_per_atom": -22}, "notes_on_the_results": {"notes": ["Through its 5 As, Sr shares edges with 2 Nb, and corners with 2 Sr (Sr–As–Sr 143°) and 1 Nb. Through its 4 As, Nb shares edges with 2 Sr, and a corner with 1 Sr. That count leaves out Rb.", "The formation energy is relative to bcc Rb, fcc Sr (ferromagnetic in r²SCAN+rVV10, unlike the real metal; the moments lower that metal by about 8 meV per Sr atom), bcc Nb and grey As.", "No moments survive from a start with parallel spins.", "The band gap is indirect, from Γ to the zone-boundary point k = (0, 1, 0). The least direct gap lies at a point near k = (0, 0.33, 0). Here k is in the reciprocal axes of the conventional cell."], "on_the_method": {"known_error": "On compounds with a large volume per atom in our tests, it missed measured formation enthalpies by 0.06 eV per atom and volumes by 1.7% on average. Its competing phases and elements may have used any of our builds. Put on one zero, their energies agreed within 0.13 meV per atom in nine of ten, but about one magnetic run in fifty ended in another state."}}, "run_times": {"relaxation_and_ground_state": ["The learned potential PET-MAD, first guess at the structure, which DFT may not use (22 atoms): 9 s on 4 vCPUs (AMD EPYC).", "r²SCAN+rVV10 single point (22 atoms, 12 k-points, spin-polarised): 13 s on 16 vCPUs (Intel Xeon).", "r²SCAN+rVV10 relaxation, 2 runs (22 atoms): 32 s (12 k-points, 6 steps) and 38 s (48 k-points, 2 steps) on 16 vCPUs (Intel Xeon).", "r²SCAN+rVV10 single point with band energies, 2 runs (22 atoms, 12 k-points): 35 s (bands at 20 k-points) and 57 s (bands at 44 k-points) on 16 vCPUs (Intel Xeon).", "Together these used 47 vCPU-minutes."]}}